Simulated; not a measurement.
{"material": "amorphous Al₇₈Zr₂₂ oxide", "nominal_atomic_percent": {"Al": 29.89, "O": 61.69, "Zr": 8.43}, "how_its_cells_were_made": "The learned potential PET-MAD-S 1.6 cooled 6 melts of about 100 atoms (starting temperature 3500 to 4100 K) at 76 to 90 K/ps, with its pressure corrected to DFT's, to 45% of their starting temperature, and then to 300 K in a few ps. VASP, in r²SCAN+rVV10 without spin, then relaxed each glass's atoms and volume at 0 K. Springs kept the hot anions from pairing. So fast a quench leaves more disorder than a real glass has, and the composition may really crystallise or unmix.", "cells": 6, "density": {"method": "The volume that VASP's r²SCAN+rVV10 gave after the learned potential's quench.", "known_error": "It was 4% from the measured density (root mean square) in 45 oxide glasses and dense films.", "g_per_cm3": 3.82}, "thermal_conductivity": {"method": "Calculated by the harmonic theory of Allen and Feldman, in r²SCAN+rVV10 without spin, by our plane-wave PAW DFT code. That relaxed each cell's atoms again at its volume, to 0.003 eV/Å, and found its force constants by perturbation theory, at 500 eV and Γ. They were interpolated to 4×4×4 wavevectors, with the long-ranged forces of the Born charges. A mode's diffusivity sums its couplings to the others by the heat flux, and we gave that sum's delta function a Gaussian's standard deviation of 1.4 to 1.5 meV, which is four spacings of the lower half of the modes. The modes have Bose–Einstein statistics, and the structure is frozen at every temperature. Anharmonicity, the long free paths of sound waves, any electrons' heat and a film's interfaces are left out.", "known_error": "It usually reads low, and it failed its check on films. For about 55 bulk oxide glasses at room temperature, it gave a median 0.8 of the measured value, and 0.65 to 1.1 for eight in ten. About a quarter of those were measured as diffusivities, which we multiplied by our own heat capacities. For 19 oxide and nitride films the median was 0.8 too, but that range was 0.5 to 1.6, and it predicted the changes between one laboratory's films no better than assuming none. In–Zn and In–Ga–Zn oxides read 0.45 to 0.75, and no oxide of Hf or Zr could be checked. Other temperatures are nearly unchecked, and the cold values can be much lower still, as Si₃N₄'s was at 100 K.", "numerical_tests": "In tests on three to fourteen oxide cells each, other k-points, a higher cutoff or HSE06 moved the value at 300 K by under 2%. Twice the atoms moved Al₂O₃'s by 2%, and SiO₂'s by −1 ± 8%. VASP's force constants, with our own sum, agreed within 3% in two cells.", "cautions": ["Some of these results are doubtful; see the notes after them."], "at_300_k_w_per_m_k": 1.28, "its_standard_error_over_the_cells": 0.02, "by_cell_at_300_k_w_per_m_k": {"1": 1.24, "2": 1.28, "3": 1.38, "4": 1.24, "5": 1.3, "6": 1.27}, "thermal_diffusivity_at_300_k_mm2_per_s": 0.515, "by_temperature_w_per_m_k": {"100 K": 0.501, "150 K": 0.783, "200 K": 1.0, "250 K": 1.17, "300 K": 1.28, "400 K": 1.44, "500 K": 1.53, "600 K": 1.58}, "notes_on_the_results": {"cautions": ["In cells 3 and 4, halving or doubling the Gaussian changes the value at 100 K by 10 to 11%."]}}, "minimum_thermal_conductivity": {"method": "Cahill and Pohl's formula, for comparison, with the speeds of sound from Voigt's averages of VASP's r²SCAN+rVV10 elastic constants. For those a learned potential proposed how the ions follow a strain.", "known_error": "For about 75 oxides and nitrides, the value at 300 K was a median 1.0 times the measured one, and 0.7 to 1.6 for eight in ten. Such cells' Young's moduli average about a fifth under the measured ones, so the speeds are probably a tenth low.", "longitudinal_and_transverse_speeds_km_per_s": [7.11, 3.9], "at_300_k_w_per_m_k": 1.3, "at_high_temperature_w_per_m_k": 1.7}, "thermodynamics": {"method": "Our harmonic sums over the same r²SCAN+rVV10 modes of our DFT code, at constant volume.", "known_error": "They weren't checked against measurements. They leave out anharmonicity, expansion, the glass transition and the configurational entropy.", "heat_capacity_j_per_g_k": {"100 K": 0.198, "150 K": 0.343, "200 K": 0.47, "250 K": 0.573, "300 K": 0.652, "400 K": 0.76, "500 K": 0.824, "600 K": 0.864}, "vibrational_entropy_at_300_k_j_per_k_and_mole_of_atoms": 14.3, "zero_point_energy_mev_per_atom": 85.5}, "vibrations": {"method": "Our sums over the same harmonic r²SCAN+rVV10 modes and Allen–Feldman diffusivities of our DFT code, with the cells pooled. A participation ratio is 1 where all atoms share a mode's energy equally.", "known_error": "They weren't checked against measurements. In four cells of various glasses, VASP's wavenumbers agreed within about 5 cm⁻¹ (root mean square). So small a cell describes the lowest band poorly, and overstates a localised mode's participation ratio.", "columns": ["per cent of the modes", "their mean diffusivity in mm²/s", "per cent of the conductivity at 300 K", "their mean participation ratio at Γ", "per cent of the infrared intensity at Γ, by the Born charges of every cell"], "by_wavenumber_per_cm": {"0 to 100": [3.1, 1.126, 9.9, 0.25, 0.7], "100 to 200": [11.9, 0.642, 21.1, 0.36, 3.0], "200 to 300": [14.9, 0.567, 21.7, 0.47, 7.1], "300 to 400": [14.9, 0.509, 17.5, 0.49, 12.8], "400 to 500": [13.7, 0.461, 12.6, 0.46, 17.5], "500 to 600": [12.5, 0.387, 8.1, 0.42, 18.6], "600 to 700": [10.5, 0.302, 4.4, 0.36, 16.9], "700 to 800": [8.7, 0.281, 2.7, 0.28, 12.9], "800 to 900": [7.0, 0.265, 1.6, 0.2, 7.4], "900 to 1000": [2.7, 0.211, 0.4, 0.11, 2.9], "1000 to 1100": [0.1, 0.059, 0.0, 0.02, 0.2], "1100 to 1200": [0.1, 0.042, 0.0, 0.02, 0.1]}}, "dielectric_response": {"method": "Perturbation theory in r²SCAN+rVV10 by our DFT code, on a shifted 2×2×2 mesh, with the ions' part from the harmonic modes at Γ. One soft mode can dominate that part in a cell, so these are medians over every cell.", "known_error": "These weren't themselves checked against measurements. In 356 oxide cells both constants were a median 2% above those of a method in VASP, whose static constant erred by about 25% against measured oxides. That one was 1.6 to 1.8 times too high for five of nine films with much La or Zr, and only 0.4 to 0.6 of the four highest measured constants, those of Nb₂O₅, SrTa₂O₆, LaLuO₃ and a bismuth borate.", "electronic_dielectric_constant": 3.29, "static_dielectric_constant": 12.9, "mean_born_charges_e": {"Al": 2.86, "O": -2.03, "Zr": 4.63}}, "run_times": ["r²SCAN+rVV10 relaxation, perturbation theory with a field and Allen–Feldman sums in our DFT code, 6 runs (99 to 102 atoms): 277 to 384 s each on 16 vCPUs (AMD EPYC)."]}